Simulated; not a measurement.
{"formula": "MgTi11O20", "space_group": "Cm", "property": "electric field gradients and quadrupole couplings", "method": {"name": "r²SCAN+U (U = 1.4 eV on Ti)", "program": "dft", "known_error": "In our tests on 74 crystals, none a known magnet or with a U, 83 quadrupole couplings lay typically 10% from the measured ones, but small ones can be far off, and in four salts with nearly degenerate d orbitals Fe's Mössbauer splittings were mostly 1.6 to 3 times too large."}, "notes": ["The gradients are for atoms at rest. Vzz is the tensor's principal value of largest size. A coupling is the size of eQVzz/h, for the isotope's tabulated quadrupole moment Q (Stone, IAEA, INDC(NDS)-0833, 2021). A site's number counts its element's sites in the structure's order.", "The gradients are those of the magnetic state, whose order, uneven filling of the orbitals or slight distortion can give a site a gradient or an asymmetry that the structure's symmetry forbids. Where it makes a site's atoms differ, the largest is given. An NQR line leaves out the hyperfine field of that order, which would split it.", "The remaining notes are on the crystal's structure and ground state.", "r²SCAN+U can choose the wrong magnetic order, or give one to a crystal that really has none.", "A U can give moments to a compound with one d electron that really has none, as it does the metal SrVO₃, and VO₂, whose ions really pair."], "caution": "Some of these results are doubtful; see the notes after them.", "structure": {"cell": {"a": 7.584, "b": 19.995, "c": 5.304, "beta": 110.71}, "sites": [["Mg", "2a", -0.0065, 0, -0.0107], ["Ti", "2a", 0.4932, 0, 0.0041], ["Ti", "4b", 0.3028, 0.2499, 0.2265], ["Ti", "4b", 0.325, 0.0942, 0.34], ["Ti", "4b", 0.3324, 0.4068, 0.3459], ["Ti", "4b", 0.4679, 0.1563, 0.8864], ["Ti", "4b", 0.4668, 0.3444, 0.8831], ["O", "2a", 0.2901, 0, 0.1321], ["O", "2a", 0.7707, 0, 0.149], ["O", "4b", 0.0136, 0.2504, 0.069], ["O", "4b", 0.057, 0.4096, 0.239], ["O", "4b", 0.0502, 0.0899, 0.2308], ["O", "4b", 0.2383, 0.34, 0.9951], ["O", "4b", 0.2509, 0.1605, 0.9911], ["O", "4b", 0.3733, 0.3185, 0.5096], ["O", "4b", 0.3807, 0.1846, 0.5325], ["O", "4b", 0.4188, 0.4328, 0.6903], ["O", "4b", 0.4299, 0.0656, 0.729]], "relaxed_in": "r²SCAN+U (U = 1.4 eV on Ti)", "starting_structure": "a calculated one from the Materials Project"}, "values": {"sites": {"Mg": {"Vzz_1e21_V_per_m2": 0.89, "asymmetry": 0.17, "isotope": "25Mg", "quadrupole_coupling_size_MHz": 4.27, "highest_NQR_line_MHz": 1.27}, "Ti1": {"Vzz_1e21_V_per_m2": -2.19, "asymmetry": 0.11, "Vzz_axis": "towards a neighbouring O", "isotope": "49Ti", "quadrupole_coupling_size_MHz": 13.1, "highest_NQR_line_MHz": 2.8}, "Ti2": {"Vzz_1e21_V_per_m2": 8.77, "asymmetry": 0.46, "Vzz_axis": "at 44° to its shortest bond (to O)", "isotope": "49Ti", "quadrupole_coupling_size_MHz": 52.4, "highest_NQR_line_MHz": 11.0}, "Ti3": {"Vzz_1e21_V_per_m2": 5.92, "asymmetry": 0.3, "Vzz_axis": "at 21° to its shortest bond (to O)", "isotope": "49Ti", "quadrupole_coupling_size_MHz": 35.3, "highest_NQR_line_MHz": 7.5}, "Ti4": {"Vzz_1e21_V_per_m2": 2.6, "asymmetry": 0.15, "Vzz_axis": "at 80° to its shortest bond (to O)", "isotope": "49Ti", "quadrupole_coupling_size_MHz": 15.5, "highest_NQR_line_MHz": 3.32}, "Ti5": {"Vzz_1e21_V_per_m2": -3.52, "asymmetry": 0.43, "Vzz_axis": "along a", "isotope": "49Ti", "quadrupole_coupling_size_MHz": 21.0, "highest_NQR_line_MHz": 4.41}, "Ti6": {"Vzz_1e21_V_per_m2": 7.12, "asymmetry": 0.04, "Vzz_axis": "at 27° to its shortest bond (to O)", "isotope": "49Ti", "quadrupole_coupling_size_MHz": 42.5, "highest_NQR_line_MHz": 9.11}, "O1": {"Vzz_1e21_V_per_m2": -1.88, "asymmetry": 0.38, "isotope": "17O", "quadrupole_coupling_size_MHz": 1.17, "highest_NQR_line_MHz": 0.341}, "O2": {"Vzz_1e21_V_per_m2": -1.41, "asymmetry": 0.55, "isotope": "17O", "quadrupole_coupling_size_MHz": 0.874, "highest_NQR_line_MHz": 0.249}, "O3": {"Vzz_1e21_V_per_m2": -0.79, "asymmetry": 0.36, "isotope": "17O", "quadrupole_coupling_size_MHz": 0.488, "highest_NQR_line_MHz": 0.143}, "O4": {"Vzz_1e21_V_per_m2": 0.9, "asymmetry": 0.51, "isotope": "17O", "quadrupole_coupling_size_MHz": 0.556, "highest_NQR_line_MHz": 0.159}, "O5": {"Vzz_1e21_V_per_m2": -1.63, "asymmetry": 0.93, "isotope": "17O", "quadrupole_coupling_size_MHz": 1.01, "highest_NQR_line_MHz": 0.269}, "O6": {"Vzz_1e21_V_per_m2": 1.07, "asymmetry": 0.4, "isotope": "17O", "quadrupole_coupling_size_MHz": 0.664, "highest_NQR_line_MHz": 0.193}, "O7": {"Vzz_1e21_V_per_m2": 1.31, "asymmetry": 0.62, "isotope": "17O", "quadrupole_coupling_size_MHz": 0.811, "highest_NQR_line_MHz": 0.228}, "O8": {"Vzz_1e21_V_per_m2": 0.84, "asymmetry": 0.59, "isotope": "17O", "quadrupole_coupling_size_MHz": 0.521, "highest_NQR_line_MHz": 0.147}, "O9": {"Vzz_1e21_V_per_m2": 1.1, "asymmetry": 0.29, "isotope": "17O", "quadrupole_coupling_size_MHz": 0.679, "highest_NQR_line_MHz": 0.2}, "O10": {"Vzz_1e21_V_per_m2": -0.5, "asymmetry": 0.87, "isotope": "17O", "quadrupole_coupling_size_MHz": 0.308, "highest_NQR_line_MHz": 0.083}, "O11": {"Vzz_1e21_V_per_m2": 1.34, "asymmetry": 0.45, "isotope": "17O", "quadrupole_coupling_size_MHz": 0.829, "highest_NQR_line_MHz": 0.24}}}, "ground_state": {"method": "r²SCAN+U", "program": "dft", "energy_above_hull_meV_per_atom": 0, "magnetic_order": "antiferromagnetic"}, "notes_on_the_results": {"notes": ["Where the asymmetry is near 1, Vzz's sign and axis say little.", "The remaining notes are on the crystal's structure and ground state.", "An estimate puts this formula's other structure higher. It rests on a stored DFT result in the DFT code's r²SCAN+U+rVV10, shifted by a fit to the scale of the DFT code's r²SCAN+U. Only the shift depends on a structure that a learned potential relaxed.", "The electrons with a U may settle in several states, and this is the lowest that a search found in this cell."]}, "run_times": {"this_property": ["r²SCAN+U single point with electric field gradients (64 atoms, 48 k-points, spin-polarised): 2.7 min on 16 vCPUs (AMD EPYC)."]}}